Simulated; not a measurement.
{"formula": "Au2(SeO3)2(SeO4)", "space_group": "Cmc2_1", "property": "point defect", "of": {"defect": "Co on Au's site"}, "method": {"name": "DD-RSH-CAM supercell at one k-point, with the atoms held where r²SCAN+rVV10 left them after a search in PBEsol, and corrected for its size", "program": "VASP 6.6.1, with our DFT code for the band gap and the permittivities, and pydefect 0.10.1 for the correction", "known_error": "Only four levels of V to Ni in semiconductors were checked, which were 0.5 eV from measured ones on average and up to 1.2."}, "notes": ["Charges from +4 to −2 were calculated, in a supercell of 90 atoms whose images lie 10.4 Å apart. There, at one mean-value k-point, away from Γ, VASP relaxed 40 defect structures with PBEsol, and then, with r²SCAN+rVV10, the best at each charge that the defect held. A relaxation stops, often at its first step in the second functional, once it is predicted to gain under 4 meV more in the first or 8 meV in the second, and that gain is counted. One that runs out of steps may have up to 50 meV left. The size correction (after Kumagai and Oba) uses a static permittivity of 4.3 to 8.4 by axis.", "Where Co has a partly filled d or f shell, its levels are less sure, since its structures and spins come from semilocal functionals, and a hybrid too can misplace such a shell.", "Only the nearest neighbours are listed, so longer bonds may be left out.", "The remaining notes are on the crystal's structure and ground state.", "In our tests on compounds of Rh, Ir, Pd, Pt or Au with oxygen or a halogen, the gap in r²SCAN+rVV10 was typically 30 to 50% narrower than HSE06's, which may itself be too wide."], "caution": "Some of these results are doubtful; see the notes after them.", "values": {"host_band_gap_eV": 3.99, "stable_charges": [1, 0, -1], "transition_levels": [{"charges": "+1/0", "above_valence_band_eV": 0.55, "below_conduction_band_eV": 3.44}, {"charges": "0/-1", "above_valence_band_eV": 1.94, "below_conduction_band_eV": 2.05}]}, "structure": {"cell": {"a": 16.738, "b": 6.293, "c": 8.269}, "sites": [["Au", "8b", 0.1597, 0.0324, 0], ["Se", "4a", 0, 0.1351, 0.6558], ["Se", "8b", 0.1605, 0.4587, 0.3785], ["O", "4a", 0, 0.2349, 0.476], ["O", "4a", 0, 0.2897, 0.8111], ["O", "8b", 0.0793, 0.0362, 0.1783], ["O", "8b", 0.1533, 0.3461, 0.0219], ["O", "8b", 0.1698, 0.2776, 0.535], ["O", "8b", 0.2402, 0.0287, 0.8212]], "relaxed_in": "r²SCAN+rVV10", "starting_structure": "a measured one from the Crystallography Open Database"}, "ground_state": {"method": "r²SCAN+rVV10", "program": "our DFT code", "energy_above_hull_meV_per_atom": 8, "magnetic_order": "none"}, "notes_on_the_results": {"notes": ["VASP then ran DD-RSH-CAM on six of the defect's structures and on the perfect cell, with the atoms held. Those are the states that were stable in r²SCAN or might become so, with any other spin that lay lowest in PBEsol but that neither of the two could hold, and the hybrid hasn't tested any other charge. The valence-band top is the perfect cell's highest level, moved by r²SCAN's step from its k-point to the true top, and the gap of 4.0 eV is DD-RSH-CAM's by our DFT code. These values leave out spin–orbit coupling, which widens the ground state's gap by 0.08 eV. DD-RSH-CAM's share of exact exchange falls from 100% at short range to 23% at long range, which is the inverse of the crystal's electronic permittivity, and is half way between at 0.4 Å. Where a band edge is made of d levels whose shell isn't full, DD-RSH-CAM's gap can be far too wide: by 1 to 3 eV in the monoxides from MnO to NiO (Liu et al., 2020, J. Phys.: Condens. Matter 32, 015502). In our tests it is 0.7 eV too wide in TiO₂, whose shell is empty, and in LiCoO₂, whose cobalt has no moment, it is 6.5 eV where HSE06 gives 4.2.", "As the Fermi level rises through the gap, the defect's charge goes from +1 to 0, then −1. (+1/0) lies 0.55 eV above the valence-band top and 3.44 eV below the conduction-band bottom. (0/−1) lies 1.94 eV above the valence-band top and 2.05 eV below the conduction-band bottom.", "Counting from the valence-band top, the study from r²SCAN+rVV10's energies, in HSE06's gap of 2.7 eV, has (+1/0) at 0.73 eV; (0/−1) at 2.36 eV. That puts (+1/0) 1.94 eV and (0/−1) 0.31 eV below HSE06's conduction-band bottom.", "At a charge of +1, with three unpaired electrons and 80% of the atoms' spin on one Co, it has 5 O at 1.81 to 2.13 Å, where Au had 4 O at 1.99 Å, and lies 0.5 Å off the site, and one O atom has moved 0.8 Å off its site. At a charge of 0, with two unpaired electrons and 86% of the atoms' spin on one Co, it has 4 O at 1.84 to 1.87 Å, where Au had 4 O at 1.99 Å, and lies 0.4 Å off the site. At a charge of −1, with three unpaired electrons and 95% of the atoms' spin on one Co, it has 5 O at 1.94 to 2.29 Å, where Au had 4 O at 1.99 Å, and lies 0.4 Å off the site.", "At a charge of +3, DD-RSH-CAM leaves a force of 6.3 eV/Å, net of any in the perfect cell, on an atom of a localised state that misses being stable by 0.20 eV, so that state might gain up to some tenths of an eV by relaxing.", "These further numbers aren't settled. A state at a charge of −2 isn't counted, since a carrier is held only weakly or loosely, and a distortion that wasn't calculated might trap it. If it is counted, then by DD-RSH-CAM's own states, at +4, +3, +1, 0, −1 and −2, the uncounted state at a charge of −2 misses being stable by 1.45 eV. The energy of so spread an electron depends on the cell. At its one k-point, the perfect crystal's lowest empty level lies 0.37 eV above the conduction-band bottom, and the electron gains up to 0.37 eV by exchange with itself."]}, "run_times": {"this_property": ["Our DFT code, r²SCAN DFPT permittivity and Born charges with their ground state (30 atoms, 48 k-points, further k-points of its own for the field's response): 4.3 min on 16 vCPUs (AMD EPYC).", "Our DFT code, RPA@r²SCAN dielectric matrix at one q-point with its ground state (30 atoms, 3 k-points, 1,817 empty bands, 150 eV screening cutoff): 81 s on 16 vCPUs (AMD EPYC).", "Our DFT code, DD-RSH-CAM single point (30 atoms, 48 k-points): 3.3 min on 32 vCPUs (AMD EPYC).", "Our DFT code, r²SCAN single point (30 atoms, 24 k-points): 29 s on 4 vCPUs (AMD EPYC).", "Our DFT code, r²SCAN single point (30 atoms, 96 k-points): 18 s on 16 vCPUs (AMD EPYC).", "Our DFT code, r²SCAN single point with band energies (30 atoms, 24 k-points, bands at 49 k-points): 26 s on 16 vCPUs (AMD EPYC).", "Our DFT code, r²SCAN single point with band energies, 2 runs (30 atoms): 30 s (24 k-points, bands at 8 k-points) and 31 s (48 k-points, bands at 4 k-points) on 4 vCPUs.", "Our DFT code, HSE06 single point (30 atoms, 48 k-points): 2.3 min on 32 vCPUs (AMD EPYC).", "Our DFT code, r²SCAN DFPT Γ-point phonons, permittivity and Born charges with their ground state (30 atoms, 48 k-points, further k-points of its own for the field's response): 12 s on one H100 GPU.", "pydefect, finite-size charge corrections, 48 runs: 2 to 4 s each on 4 vCPUs, summing to 1.9 min.", "Its runs, timed or not, include those on the perfect crystal, and the semilocal search for the defect's structures."]}}